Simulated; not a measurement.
{"formula": "Ca2NbVO6", "space_group": "P-1", "property": "magnetocrystalline anisotropy and orbital moments", "method": {"name": "r²SCAN with spin–orbit coupling, in the projected form, by second variation", "program": "dft", "known_error": "Our tests hardly cover such a crystal, and so don't give its error. r²SCAN has no unique form for spins that can tilt. On 60 random magnets with small cells, in the DFT code but with older PAW data and coarser k-meshes, the spin–orbit part in its multicollinear form, which we trust less, differed from the projected form's by a median of 21%, and had the other sign for 6. In the projected form, second variation came within 10% of self-consistent runs for 56 of the 58 of those that had both."}, "notes": ["Spin–orbit coupling is added to the collinear state by second variation. In r²SCAN the spin moments within atomic spheres are V ±1.41 μB. This calculation leaves out the U, so its moments and gap differ from the ground state's. Without spin–orbit coupling, and on a rough k-mesh, the gap is about 0.2 eV.", "An element's sites are numbered as they come in the structure.", "The remaining notes are on the crystal's structure and ground state.", "In our tests on oxides, the gap in r²SCAN with a U missed measured ones by 0.5 eV on average, and was about as often too wide as too narrow.", "r²SCAN+U can choose the wrong magnetic order, or give one to a crystal that really has none.", "With a U, an order of the d orbitals can distort a crystal far more than it really does."], "caution": "Some of these results are doubtful; see the notes after them.", "values": {"anisotropy_constant_MJ_per_m3": 0.0003, "anisotropy_energy_meV_per_magnetic_atom": 0.0002, "hard_axis": "[0.53 0.50 1]", "direction_is_clear_of_the_known_error": false, "orbital_moments_μB": {"spins along [−0.73 1 0.05]": {"V": -0.042}, "spins along [1 0.77 −0.05]": {"V": -0.041}}}, "structure": {"cell": {"a": 5.442, "b": 5.448, "c": 5.505, "alpha": 119.5, "beta": 119.34, "gamma": 90.31}, "sites": [["Ca", "2i", 0.2529, 0.733, 0.4871], ["Nb", "1a", 0, 0, 0], ["V", "1e", 0.5, 0.5, 0], ["O", "2i", 0.1954, 0.6938, 0.0004], ["O", "2i", 0.2606, 0.1562, 0.9167], ["O", "2i", 0.2939, 0.2917, 0.4913]], "relaxed_in": "r²SCAN+U (U = 1 eV on V)", "starting_structure": "a calculated one from the Alexandria database"}, "ground_state": {"method": "r²SCAN+U", "program": "dft", "energy_above_hull_meV_per_atom": 17, "magnetic_order": "antiferromagnetic"}, "notes_on_the_results": {"notes": ["In the calculated order, spins are parallel out to 5.44 Å, and opposed in all of the V–V pairs at 5.52 Å and in none at 7.68 Å. The real crystal's pattern can be another.", "These values may be far off, even in sign, since it is an insulator whose V has 2 of one spin's d orbitals, and none of the other's, over 80% full.", "The easiest direction comes out as [−0.73 1 0.05]. Spins along [1 0.77 −0.05] cost 0.0002 meV per magnetic atom more, and along [0.53 0.50 1], the hardest, 0.2108. The barrier between the first two is K = 0.0003 MJ/m³, to within about 0.0001 from the k-points and their smearing. K is less than semilocal functionals usually miss by in an insulator, so which direction is easier isn't settled.", "In meV per magnetic atom, the energy along [1 0.77 −0.05] less that along [−0.73 1 0.05] is made of +0.0003 from spin–orbit coupling in second variation and −0.0001 from the dipolar fields between the atoms (without a sample's shape). Half the change in each element's spin–orbit energy is Ca +0.0001, Nb +0.0022, V −0.0015, O −0.0005. That splits what two elements cause together equally between them, and would add up to the first part if second order were exact.", "Orbital moments are means over a site's atoms, projected on orthogonalised (Löwdin) atomic orbitals, in second variation, and positive where parallel to the atom's spin.", "The elements' parts nearly cancel, so second variation may be far off a self-consistent result.", "The dipolar part is summed over the spin density of the run without spin–orbit coupling. It leaves out each atom's field on itself, taking an atom to be all the points that lie nearest to it. With touching spheres as the atoms, it would be −0.0003 meV per magnetic atom, in place of −0.0001.", "In its projected form, r²SCAN sees the spin density only along the direction that is being tested, so a tilt of the spins away from that direction has no exchange field.", "The finest k-mesh has 512 points, with a smearing of 0.05 eV. The directions are compared by their free energies at that smearing. The PAW data and the cutoff, of 594 eV, are the defaults of the DFT code.", "The anisotropy is for 0 K, and includes the dipolar energy. We haven't tested the orbital moments against measurements. The anisotropy belongs to the distorted crystal, and can be quite different in space group C2/m, with which the relaxation began.", "The remaining notes are on the crystal's structure and ground state.", "The crystal's relaxation began in space group C2/m with 10 atoms in the primitive cell, and didn't keep that symmetry.", "The crystal lies 17 meV per atom above another structure of this formula, one from Alexandria in space group P2_1/c."]}, "run_times": {"this_property": ["r²SCAN single point (20 atoms, 64 k-points, spin-polarised): 86 s on 4 vCPUs (Intel Xeon).", "NumPy and SciPy, dipolar sum over the spin density: 16 s on 4 vCPUs (Intel Xeon).", "r²SCAN single point with force-theorem magnetic anisotropy, continued from the converged state, 2 runs (20 atoms, 64 k-points, spin-polarised): 2.9 min and 9.2 min (512-point k-mesh for the non-self-consistent bands) on 4 vCPUs (Intel Xeon).", "Together these used 55 vCPU-minutes."]}}